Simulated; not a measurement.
{"formula": "Na2SeF6", "space_group": "P-31m", "property": "spin–orbit splittings at the band edges", "method": {"name": "r²SCAN with spin–orbit coupling", "program": "dft", "known_error": "In our tests on 11 semiconductors with no atom heavier than tellurium, r²SCAN's split-off energies were typically 5% under the measured ones (in Carrier and Wei, arXiv:cond-mat/0403409), while its gaps are usually too narrow, and its spin splittings have had only one test against measurement (Sakano et al., arXiv:1205.3005)."}, "notes": ["The bands, and so the gap, were made self-consistent with spin–orbit coupling, with no atom moved.", "The crystal has an inversion, which with time reversal keeps every level twofold, so no band's spins are split.", "The remaining notes are on the crystal's structure and ground state.", "The gap of a halide in r²SCAN is typically 25 to 35% too narrow, by our tests."], "caution": "Some of these results are doubtful; see the notes after them.", "values": {"r²SCAN_gap_without_the_coupling_eV": 4.71, "r²SCAN_gap_with_the_coupling_eV": 4.65, "valence_top_at": "A", "conduction_bottom_at": "A", "valence_spin_splitting_meV": 0, "valence_spin_splitting_coefficient_α_eV_Å": 0, "conduction_spin_splitting_meV": 0, "conduction_spin_splitting_coefficient_α_eV_Å": 0}, "structure": {"cell": {"a": 5.445, "c": 4.664}, "sites": [["Na", "2c", "1/3", "2/3", 0], ["Se", "1b", 0, 0, 0.5], ["F", "6k", 0.2952, 0, 0.2639]], "relaxed_in": "r²SCAN", "starting_structure": "a calculated one, made by putting other elements into a structure from the Materials Project or the Crystallography Open Database and relaxing it with the learned potential PET-OMat"}, "ground_state": {"method": "r²SCAN", "program": "dft", "energy_above_hull_meV_per_atom": 51, "magnetic_order": "none"}, "notes_on_the_results": {"notes": ["Without the coupling, the conduction edge at A has three levels within 664 meV. With it, the second pair of levels there lies 631 meV higher than the first, and the third 861 meV higher. The closest fit to one threefold level has a split-off energy of 407 meV. That doesn't count as a value, since levels so far apart may be unrelated, and fit by chance.", "Without the coupling, the valence edge isn't a threefold level that lies clear of the other bands, so it gets no split-off energy.", "The remaining notes are on the crystal's structure and ground state.", "Another structure of this formula, one from OQMD in space group P4_2/mnm, lies 16 meV per atom below the crystal."]}, "run_times": {"this_property": ["r²SCAN+SOC single point with band energies (9 atoms, 96 k-points, with a search for the band edges over many further k-points): 6 s on 16 vCPUs (Intel Xeon)."]}}